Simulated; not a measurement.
{"formula": "CaGa2SnO6", "space_group": "R3", "property": "relaxed structure and formation energy", "method": {"name": "r²SCAN", "program": "dft", "known_error": "On oxides and halides in our tests, it missed measured formation enthalpies by 0.07 eV per atom and volumes by 1% on average. Its competing phases and elements may have used any of our builds. Put on one zero, their energies agreed within 0.13 meV per atom in nine of ten, but about one magnetic run in fifty ended in another state."}, "notes": ["A learned potential took the relaxation's first steps, and DFT finished it. No distortion of lower symmetry was looked for, except any that an order of spins or orbitals brings, so the crystal may be unstable against one.", "The values with spin–orbit coupling rest on a further run, with no atom moved. All the others leave it out.", "The hull is built from a list of measured and predicted phases of these elements, in the same method. Most of those were relaxed by a learned potential and then loosely by DFT, which in a few left the potential's cell as it was.", "A label such as Ga1 counts that element's sites, in the structure's order.", "Our list of phases has no other structure of this formula, so none was compared.", "The gap in r²SCAN is typically 20 to 30% too narrow, by our tests."], "structure": {"cell": {"a": 5.278, "c": 13.888}, "sites": [["Ca", "3a", 0, 0, 0], ["Ga", "3a", 0, 0, 0.2254], ["Ga", "3a", 0, 0, 0.7276], ["Sn", "3a", 0, 0, 0.5177], ["O", "9b", 0.0327, 0.3407, 0.7949], ["O", "9b", 0.0862, 0.732, 0.2895]], "relaxed_in": "r²SCAN", "before_relaxation": {"source": "a calculated one from the Alexandria database", "space_group": "R3", "cell": {"a": 5.351, "c": 14.129}, "sites": [["Ca", "3a", 0, 0, 0], ["Ga", "3a", 0, 0, 0.2245], ["Ga", "3a", 0, 0, 0.7266], ["Sn", "3a", 0, 0, 0.5162], ["O", "9b", 0.0319, 0.3418, 0.7921], ["O", "9b", 0.0826, 0.7279, 0.2868]]}}, "values": {"formation_energy_eV_per_atom": -2.226, "energy_above_hull_meV_per_atom": 79, "cohesive_energy_eV_per_atom": 5.03, "band_gap_eV": 2.84, "gap_is_direct": false, "least_direct_gap_eV": 3.07, "density_g_per_cm3": 5.86, "volume_Å3_per_atom": 11.17, "magnetic_order": "none", "formation_energy_with_spin_orbit_eV_per_atom": -2.224, "band_gap_with_spin_orbit_eV": 2.83, "least_direct_gap_with_spin_orbit_eV": 3.06, "dimensions_of_bonding": 3, "is_polar": true, "nearest_neighbours_Å": {"Ga–O": 1.91, "Sn–O": 2.07, "Ca–O": 2.25}, "neighbours": {"Ca": "6 O (3 at 2.25 and 3 at 2.43 Å) [CaO₆ octahedron, angles 72 to 113°; 3 more O at 3.18 Å]", "Ga1": "6 O (3 at 1.91 and 3 at 2.14 Å)", "Ga2": "6 O (3 at 1.96 and 3 at 2.10 Å) [GaO₆ octahedron, angles 77 to 99°]", "Sn": "6 O (3 at 2.07 and 3 at 2.10 Å) [SnO₆ octahedron, angles 77 to 107°]", "O1": "2 Ga at 1.96 and 2.14 Å, 1 Sn at 2.07 Å and 1 Ca at 2.43 Å", "O2": "2 Ga at 1.91 and 2.10 Å, 1 Sn at 2.10 Å and 1 Ca at 2.25 Å"}, "shortest_distances_of_other_pairs_Å": {"Ga–Sn": 2.92, "Ca–Ga": 3.13, "Ca–Sn": 3.68, "Ga–Ga": 3.81}, "lowest_mixture_of_other_formulas": [{"formula": "Ca2Ga2Sn2O9", "space_group": "Pbcn", "share_of_atoms": 0.75, "formation_energy_eV_per_atom": -2.378, "structure_is_by_analogy": true}, {"formula": "Ga2O3", "space_group": "C2/m", "share_of_atoms": 0.25, "formation_energy_eV_per_atom": -2.087, "structure_is_from": "the Materials Project"}], "energy_above_that_mixture_meV_per_atom": 79}, "notes_on_the_results": {"notes": ["Through its 6 O, Ca shares a face with 1 Ga, edges with 3 Ga, and corners with 3 Ga and 6 Sn. Through its 6 O, Ga1 shares a face with 1 Ca, edges with 3 Sn, and corners with 3 Ca and 6 Ga (Ga–O–Ga 137 to 148°). Through its 6 O, Ga2 shares a face with 1 Sn, edges with 3 Ca, and corners with 6 Ga (Ga–O–Ga 137 to 148°) and 3 Sn. Through its 6 O, Sn shares a face with 1 Ga, edges with 3 Ga, and corners with 6 Ca and 3 Ga.", "The formation energy is relative to fcc Ca, α-Ga, grey Sn and O₂ molecules.", "No moments survive from a start with parallel spins.", "The band gap is indirect, from a point near k = (0.37, −0.33, 0.48) to Γ. The least direct gap lies at Γ. Here k is in the reciprocal axes of the conventional cell."]}, "run_times": {"relaxation_and_ground_state": ["The learned potential PET-MAD, first guess at the structure, which DFT may not use (10 atoms): 16 s on 4 vCPUs (AMD EPYC).", "r²SCAN single point, 3 runs (10 atoms): from 5 s (4×4×4 k-mesh) to 16 s (7×7×7 k-mesh) on 4 vCPUs (AMD EPYC), summing to 33 s.", "r²SCAN relaxation (10 atoms, 98 k-points, 5 steps): 13 s on 4 vCPUs (AMD EPYC).", "r²SCAN single point with band energies, 2 runs (10 atoms, 98 k-points): 7 s (bands at 18 k-points) and 16 s (bands at 91 k-points) on 4 vCPUs (AMD EPYC).", "r²SCAN+SOC single point with band energies (10 atoms, 4×4×4 k-mesh, bands at 10 k-points): 12 s on 4 vCPUs (AMD EPYC).", "Together these used 6.5 vCPU-minutes."]}}